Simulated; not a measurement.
{"material": "amorphous Sn₆₆Si₂₀Mg₁₄ oxide", "nominal_atomic_percent": {"Mg": 4.9, "O": 65.03, "Si": 6.99, "Sn": 23.08}, "how_its_cells_were_made": "The learned potential PET-MAD-S 1.6 cooled 6 melts of about 100 atoms (starting temperature 3200 to 3600 K) at 69 to 80 K/ps, with its pressure corrected to DFT's, to 45% of their starting temperature, and then to 300 K in a few ps. VASP, in r²SCAN+rVV10 without spin, then relaxed each glass's atoms and volume at 0 K. Springs kept the hot anions from pairing. So fast a quench leaves more disorder than a real glass has, and the composition may really crystallise or unmix.", "cell": "Number 3 of 6. One cell's values scatter about the glass's.", "atoms_in_the_cell": {"Mg": 5, "O": 65, "Si": 7, "Sn": 23}, "structure": {"method": "A learned potential's quench, last relaxed in r²SCAN+rVV10 by our DFT code.", "cubic_cell_side_angstrom": 10.833, "positions_angstrom": {"Mg": [[8.1, 9.0, 3.8], [6.9, 0.25, 6.19], [2.36, 5.83, 1.93], [9.25, 9.82, 0.19], [3.75, 0.58, 9.53]], "O": [[0.71, 6.14, 3.09], [9.16, 5.08, 1.4], [7.97, 5.12, 7.42], [10.2, 2.27, 6.38], [2.78, 5.1, 8.21], [3.54, 2.27, 8.15], [7.62, 3.17, 10.79], [1.75, 3.74, 1.95], [3.8, 4.95, 2.99], [7.94, 2.18, 3.03], [8.14, 0.64, 0.64], [2.45, 1.8, 10.55], [6.0, 8.99, 4.34], [6.6, 9.39, 7.15], [3.89, 8.7, 6.45], [1.26, 7.15, 0.78], [7.58, 7.34, 5.74], [5.58, 7.16, 8.13], [0.57, 4.63, 5.84], [8.39, 7.78, 8.46], [6.29, 0.64, 4.22], [9.81, 2.31, 1.61], [0.01, 9.28, 9.92], [10.29, 5.51, 8.85], [9.84, 7.96, 4.05], [9.02, 10.48, 2.72], [9.25, 2.68, 8.95], [0.9, 3.33, 8.05], [3.78, 10.55, 4.04], [10.58, 3.08, 3.9], [0.04, 0.86, 8.64], [9.01, 5.15, 4.56], [6.56, 8.03, 0.05], [5.5, 10.16, 2.02], [3.72, 7.45, 10.28], [5.53, 1.81, 9.91], [9.28, 8.03, 1.07], [8.51, 10.09, 5.5], [6.06, 5.41, 0.95], [5.59, 4.3, 8.85], [6.85, 4.46, 3.52], [9.93, 6.77, 6.81], [7.17, 7.14, 2.73], [4.95, 0.92, 6.56], [2.26, 1.12, 2.38], [6.36, 3.41, 5.85], [2.12, 10.0, 8.78], [10.77, 9.36, 7.31], [2.78, 9.74, 0.71], [5.12, 2.69, 1.95], [3.7, 4.49, 10.62], [5.41, 6.15, 5.07], [4.2, 2.49, 4.47], [4.99, 9.86, 9.88], [1.49, 7.01, 5.83], [1.26, 9.32, 2.83], [1.78, 10.63, 6.14], [0.45, 0.17, 0.96], [4.16, 7.42, 2.15], [8.06, 10.23, 9.35], [1.68, 7.48, 8.36], [7.16, 1.57, 7.74], [1.86, 2.38, 5.19], [8.2, 5.77, 9.89], [0.48, 3.65, 10.57]], "Si": [[8.75, 1.06, 2.08], [0.41, 3.02, 5.36], [8.83, 6.17, 8.29], [0.47, 10.17, 8.63], [5.31, 10.27, 3.62], [1.75, 10.47, 1.83], [10.49, 2.29, 7.97]], "Sn": [[9.39, 4.16, 10.36], [4.74, 8.79, 0.81], [9.05, 3.89, 2.99], [8.91, 8.65, 6.7], [5.62, 3.59, 0.13], [4.39, 5.93, 9.15], [10.65, 6.32, 4.86], [3.25, 0.92, 5.54], [0.92, 2.15, 1.03], [5.62, 7.95, 6.06], [1.88, 8.35, 10.17], [7.56, 1.36, 9.68], [0.03, 7.86, 2.28], [1.99, 8.76, 6.69], [6.11, 2.6, 3.89], [3.28, 3.0, 2.84], [0.99, 5.76, 7.52], [5.46, 2.62, 7.61], [6.55, 8.87, 9.05], [7.24, 5.28, 5.58], [7.78, 6.64, 0.9], [2.4, 3.4, 9.37], [5.44, 6.08, 2.94]]}}, "density": {"method": "The volume that VASP's r²SCAN+rVV10 gave after the learned potential's quench.", "known_error": "It was 4% from the measured density (root mean square) in 45 oxide glasses and dense films.", "g_per_cm3": 5.34}, "thermal_conductivity": {"method": "Calculated by the harmonic theory of Allen and Feldman, in r²SCAN+rVV10 without spin, by our plane-wave PAW DFT code. That relaxed the cell's atoms again at its volume, to 0.003 eV/Å, and found its force constants by perturbation theory, at 500 eV and Γ. They were interpolated to 4×4×4 wavevectors, with the long-ranged forces of the Born charges. A mode's diffusivity sums its couplings to the others by the heat flux, and we gave that sum's delta function a Gaussian's standard deviation of 1.2 meV, which is four spacings of the lower half of the modes. The modes have Bose–Einstein statistics, and the structure is frozen at every temperature. Anharmonicity, the long free paths of sound waves, any electrons' heat and a film's interfaces are left out.", "known_error": "It usually reads low, and it failed its check on films. For about 55 bulk oxide glasses at room temperature, it gave a median 0.8 of the measured value, and 0.65 to 1.1 for eight in ten. About a quarter of those were measured as diffusivities, which we multiplied by our own heat capacities. For 19 oxide and nitride films the median was 0.8 too, but that range was 0.5 to 1.6, and it predicted the changes between one laboratory's films no better than assuming none. In–Zn and In–Ga–Zn oxides read 0.45 to 0.75, and no oxide of Hf or Zr could be checked. Other temperatures are nearly unchecked, and the cold values can be much lower still, as Si₃N₄'s was at 100 K.", "at_300_k_w_per_m_k": 0.742, "along_x_y_and_z_at_300_k_w_per_m_k": [0.705, 0.773, 0.747], "by_temperature_w_per_m_k": {"100 K": 0.396, "150 K": 0.534, "200 K": 0.629, "250 K": 0.695, "300 K": 0.742, "400 K": 0.8, "500 K": 0.833, "600 K": 0.852}}, "dielectric_response": {"method": "Perturbation theory in r²SCAN+rVV10 by our DFT code, on a shifted 2×2×2 mesh, with the ions' part from the harmonic modes at Γ. One soft mode can dominate that part in a cell.", "known_error": "These weren't themselves checked against measurements. In 356 oxide cells both constants were a median 2% above those of a method in VASP, whose static constant erred by about 25% against measured oxides. That one was 1.6 to 1.8 times too high for five of nine films with much La or Zr, and only 0.4 to 0.6 of the four highest measured constants, those of Nb₂O₅, SrTa₂O₆, LaLuO₃ and a bismuth borate.", "electronic_dielectric_constant": 3.59, "static_dielectric_constant": 11.7, "mean_born_charges_e": {"Mg": 2.24, "O": -1.94, "Si": 3.42, "Sn": 3.96}}, "run_times": ["r²SCAN+rVV10 relaxation, perturbation theory with a field and Allen–Feldman sums in our DFT code (100 atoms): 634 s on 16 vCPUs (AMD EPYC)."]}